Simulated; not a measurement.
{"formula": "MgAg5", "space_group": "Cmmm", "property": "Bader charges", "method": {"name": "r²SCAN, with Bader's analysis of the density", "program": "our DFT code", "known_error": "In our tests on over 100 crystals, our DFT code's and VASP's mean charges of an element differed by 0.01 e in the median, and by about 0.3 e at most, in perchlorates, where our DFT code's match a calculation with all the electrons."}, "notes": ["Sites are numbered by element in the order of the structure's list, and are given only where an element's atoms differ by 0.05 e or more.", "A Bader charge is not an oxidation state: in a salt it's usually smaller, and in an alloy it also counts how the atoms share the space.", "Our own script averages the atoms' charges, and gives any maximum of the density on a bond between two like atoms of a non-metal or metalloid to those atoms.", "Electrons between the atoms, as in an electride, count as an atom's unless the density has a maximum there."], "values": {"mean_charges_e": {"Mg": 1.57, "Ag": -0.31}, "charges_of_unlike_sites_e": {"Ag1": -0.51, "Ag2": -0.27, "Ag3": -0.26}, "mean_basin_volumes_Å3": {"Mg": 6.2, "Ag": 19.6}}, "structure": {"cell": {"a": 4.074, "b": 12.388, "c": 4.133}, "sites": [["Mg", "2a", 0, 0, 0], ["Ag", "2c", 0.5, 0, 0.5], ["Ag", "4i", 0, 0.3341, 0], ["Ag", "4j", 0, 0.1668, 0.5]], "relaxed_in": "r²SCAN", "starting_structure": "a calculated one from the Alexandria database"}, "ground_state": {"method": "r²SCAN", "program": "our DFT code", "energy_above_hull_meV_per_atom": 1, "magnetic_order": "none"}, "run_times": {"this_property": ["Our DFT code, r²SCAN single point with Bader charges (6 atoms, 768 k-points): 35 s on 16 vCPUs (Intel Xeon)."]}}